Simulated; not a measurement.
{"formula": "Li8MnO6", "space_group": "R-3", "property": "relaxed structure and formation energy", "method": {"name": "r²SCAN+U (U = 1.7 eV on Mn)", "program": "dft", "known_error": "On oxides and halides with a U in our tests, it missed measured formation enthalpies by 0.03 eV per atom and volumes by 1% on average. Its competing phases and elements may have used any of our builds. Put on one zero, their energies agreed within 0.13 meV per atom in nine of ten, but about one magnetic run in fifty ended in another state."}, "notes": ["A learned potential took the relaxation's first steps, and DFT finished it. No distortion of lower symmetry was looked for, except any that an order of spins or orbitals brings, so the crystal may be unstable against one.", "The hull is built from a list of measured and predicted phases of these elements, in the same method. Most of those were relaxed by a learned potential and then loosely by DFT, which in a few left the potential's cell as it was.", "The energies of the metals with a U, and of O₂, F₂ and Cl₂, each have a shift that is fitted to measured formation enthalpies.", "A label such as Li1 counts that element's sites, in the structure's order.", "The formation energy is relative to bcc Li, Mn's fitted energy and O₂'s fitted energy.", "The relaxed crystal is itself among the listed phases, one from the Materials Project.", "In our tests on oxides, the gap in r²SCAN with a U missed measured ones by 0.5 eV on average, and was about as often too wide as too narrow.", "r²SCAN+U can choose the wrong magnetic order, or give one to a crystal that really has none."], "caution": "Some of these results are doubtful; see the notes after them.", "values": {"formation_energy_eV_per_atom": -2.068, "energy_above_hull_meV_per_atom": 30, "band_gap_eV": 2.65, "gap_is_direct": false, "least_direct_gap_eV": 2.81, "density_g_per_cm3": 2.88, "volume_Å3_per_atom": 7.93, "magnetic_order": "ferromagnetic", "kind_of_order_is_decided_in_this_method": false, "net_moment_μB_per_formula_unit": 3.0, "dimensions_of_bonding": 3, "is_polar": false, "nearest_neighbours_Å": {"Li–O": 1.86, "Mn–O": 1.95}, "neighbours": {"Li1": "6 O (3 at 2.08 and 3 at 2.28 Å) [LiO₆ octahedron, angles 79 to 98°]", "Li2": "4 O at 1.86 to 2.04 Å [LiO₄ tetrahedron, angles 95 to 123°]", "Mn": "6 O at 1.95 Å [MnO₆ octahedron]", "O": "6 Li at 1.86 to 2.28 Å and 1 Mn at 1.95 Å"}, "shortest_distances_of_other_pairs_Å": {"Li–Li": 2.29, "Li–Mn": 2.58}, "lowest_mixture_of_other_formulas": [{"formula": "Li2O", "space_group": "Fm-3m", "share_of_atoms": 0.6, "formation_energy_eV_per_atom": -2.031, "structure_is_from": "the Materials Project"}, {"formula": "Li2MnO3", "space_group": "C2/m", "share_of_atoms": 0.4, "formation_energy_eV_per_atom": -2.198, "structure_is_from": "the Materials Project"}], "energy_above_that_mixture_meV_per_atom": 30}, "structure": {"cell": {"a": 5.301, "c": 14.654}, "sites": [["Li", "6c", 0, 0, 0.341], ["Li", "18f", 0.0182, 0.3724, 0.8828], ["Mn", "3a", 0, 0, 0], ["O", "18f", 0.0117, 0.3064, 0.0772]], "relaxed_in": "r²SCAN+U (U = 1.7 eV on Mn)", "before_relaxation": {"source": "a calculated one from the Materials Project", "space_group": "R-3", "cell": {"a": 5.4, "c": 14.886}, "sites": [["Li", "6c", 0, 0, 0.342], ["Li", "18f", 0.0194, 0.3729, 0.8831], ["Mn", "3a", 0, 0, 0], ["O", "18f", 0.0126, 0.3068, 0.0773]]}}, "notes_on_the_results": {"notes": ["Through its 6 O, Li1 shares edges with 9 Li and 3 Mn, and corners with 12 Li (Li–O–Li 118 to 162°). Through its 4 O, Li2 shares edges with 5 Li and 1 Mn, and corners with 10 Li (Li–O–Li 97 to 162°) and 2 Mn. Through its 6 O, Mn shares edges with 12 Li, and corners with 12 Li.", "Learned potentials relaxed some other structures of this formula and put them higher, and DFT didn't calculate them. The nearest is in space group P6_3cm, and is estimated to lie about 65 meV per atom higher.", "The magnetic order is undecided, since the lowest states are too close to rank with confidence.", "The gap depends on the order: in r²SCAN+U and on the same k-points, another state, with opposed spins and no net moment, has a gap that is 0.08 eV wider.", "Occupations of the d shells' natural orbitals, out of 1 for each spin, with U = 1.7 eV on Mn: Mn, majority 1.00 × 3, 0.50 × 2 and minority 0.32 × 2, 0.13 × 2, 0.12.", "The band gap is indirect, from Γ to the zone-boundary point k = (0, 0.5, 1). Both edges of the gap belong to the majority spin. The least direct gap within one spin lies at a point near k = (0.5, −0.41, 0.78). Here k is in the reciprocal axes of the conventional cell."]}, "run_times": {"relaxation_and_ground_state": ["r²SCAN+U single point, 3 runs (spin-polarised): from 9 s (15 atoms, 4×4×4 k-mesh, light settings) to 13 s (15 atoms, 98 k-points) on 4 vCPUs (Intel Xeon), summing to 33 s.", "r²SCAN+U single point, 5 runs (spin-polarised): from 8 s (30 atoms, 32 k-points, light settings) to 14 s (30 atoms, 200 k-points) on 16 vCPUs, summing to 49 s.", "r²SCAN+U relaxation (15 atoms, 98 k-points, spin-polarised, 5 steps): 7 s on 16 vCPUs (Intel Xeon).", "r²SCAN+U single point (15 atoms, 4×4×4 k-mesh, light settings): 7 s on 4 vCPUs (Intel Xeon).", "r²SCAN+U single point with band energies, 2 runs (15 atoms, 400 k-points, spin-polarised): 10 s (bands at 90 k-points) and 18 s (bands at 26 k-points) on 16 vCPUs (Intel Xeon).", "Together these used 25 vCPU-minutes."]}}